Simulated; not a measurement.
{"material": "3 layers of GaS, stacked as AbbA BccB CbbC", "series": ["3 layers of GaS: the stacking changes"], "method": "Plane-wave PAW DFT in VASP, with static nuclei and a dipole correction, for a free-standing stack. It's relaxed in r²SCAN+rVV10 at 480 eV and 12×12 k-points, and again in each of rev-vdW-DF2, optB86b-vdW and LDA, on that method's own lattice. The lattice is the lone layer's. HSE06-D3(BJ) gives single points on the r²SCAN+rVV10 structures, at 350 eV and 6×6 k-points. Levels are generalised Kohn–Sham ones, on the mesh and the lines of symmetry, or for HSE06 on its mesh and at the main method's edges and valleys. Spin–orbit coupling is left out unless it's named, and starts with spin were tried in r²SCAN+rVV10. Each layer's type of structure is assumed, and it may never have been made in that form. The stacking is chosen, and keeps its threefold symmetry. It needn't be the lowest. The FFT grids are set by hand, so that compared runs share them, and VASP warns wherever one is under its accurate size.", "definitions": "A stacking's letters are its planes' sites from the bottom, with capitals for the anions and a space between layers. Two layers are parallel if the sites run the same way from the first plane of each to its second. The binding energy is against the layers alone on the same lattice, per area of one interface, and a spacing is between the facing planes of atoms. The potential's step is the electrostatic potential in the vacuum above less that below, and so is positive where the dipole points up. An electron's vacuum level is that much higher below than above. The polarisation is the dipole per area, which is ε₀ times the step. The moved electrons are those that cross the middle of a gap as the layers are put together.", "known_errors": ["Against measurements, r²SCAN+rVV10's mean absolute error, as a share of their mean, is 16% for the steps of BN's and four dichalcogenides' parallel stacks of 2 to 6 layers (chiefly Wang et al., arXiv:2108.07659, and Cao et al., arXiv:2407.20303; 14 values, mostly too low; 18% in changes between like cases, with 13 of 16 the right way; mark met); 0.3% for hexagonal layers' lattice constants, against their bulk crystals' (11 values, mostly too high; 2.2% in changes between like cases, with 53 of 53 the right way; mark met); 1.6% for the distances between layers' middles, against their bulk crystals' (13 values, mostly too high; 3.4% in changes between like cases, with 67 of 67 the right way; mark met). The marks are our own, and were set beforehand.", "r²SCAN+rVV10's steps are 10% off measured ones in bilayers and 20% in thicker stacks, for BN and dichalcogenides. It puts MoS₂'s above those of WS₂, MoSe₂ and WSe₂, where the one study of all four puts it lowest.", "The LDA has no long-range dispersion. Its binding energies in an early sample of bilayers differ from r²SCAN+rVV10's by 34% (144 cases, mostly below, and 50% at worst).", "Band edges and gaps weren't checked against measurements. These methods' gaps, HSE06's included, are usually under a free layer's quasiparticle gap."], "layers": [{"layer": "GaS", "structure": "of GaSe's type", "r²SCAN+rVV10": {"own_lattice_constant_A": 3.576, "strain_percent": 0.0, "size_of_its_own_step_V": 0.0}}], "each_layer_against_the_one_below": ["parallel", "antiparallel"], "lattice_constant_A": {"r²SCAN+rVV10": 3.576, "rev-vdW-DF2": 3.6, "optB86b-vdW": 3.592, "LDA": 3.532}, "binding_energy_meV_per_A2": {"r²SCAN+rVV10": 15.49, "LDA": 8.47}, "spacings_from_the_bottom_A": {"r²SCAN+rVV10": [3.183, 3.207], "rev-vdW-DF2": [3.121, 3.153], "optB86b-vdW": [3.12, 3.15], "LDA": [3.009, 3.054]}, "potential's_step_mV": {"r²SCAN+rVV10": -10.3, "rev-vdW-DF2": -16.7, "optB86b-vdW": -15.7, "LDA": -23.9, "HSE06-D3(BJ)": -7.0}, "methods_agree_on_its_sign": "yes", "polarisation_pC_per_m": {"r²SCAN+rVV10": -0.091, "rev-vdW-DF2": -0.148, "optB86b-vdW": -0.139, "LDA": -0.212, "HSE06-D3(BJ)": -0.062}, "rise_of_the_mean_potential_at_the_atoms_from_each_layer_to_the_next_mV": {"r²SCAN+rVV10": [-4.2, -5.9], "rev-vdW-DF2": [-9.3, -6.8], "rev-vdW-DF2 with spin–orbit coupling": [-9.3, -6.8], "optB86b-vdW": [-8.6, -6.6], "LDA": [-18.3, -5.3], "HSE06": [0.1, -6.9]}, "electrons_moved_up_across_each_gap_1e12_per_cm2": {"r²SCAN+rVV10": [0.5, 0.02]}, "gap_eV": {"r²SCAN+rVV10": 2.174, "rev-vdW-DF2": 1.855, "rev-vdW-DF2 with spin–orbit coupling": 1.854, "optB86b-vdW": 1.903, "LDA": 1.727, "HSE06": 2.645}, "valence_and_conduction_edges_against_the_vacuum_above_eV": {"r²SCAN+rVV10": [-6.051, -3.877], "rev-vdW-DF2": [-6.006, -4.151], "rev-vdW-DF2 with spin–orbit coupling": [-6.004, -4.15], "optB86b-vdW": [-5.98, -4.076], "LDA": [-5.911, -4.184], "HSE06": [-6.357, -3.712]}, "their_places": {"r²SCAN+rVV10": ["0.10 of the way from Γ to K, with 25%, 52% and 24% on the layers from the bottom", "M, with 16%, 55% and 29% on the layers from the bottom"], "rev-vdW-DF2 with spin–orbit coupling": ["0.13 of the way from Γ to K, with 25%, 51% and 24% on the layers from the bottom", "Γ, with 31%, 40% and 28% on the layers from the bottom"], "HSE06": ["0.12 of the way from Γ to M, with 25%, 52% and 24% on the layers from the bottom", "M, with 15%, 54% and 31% on the layers from the bottom"]}, "r²SCAN+rVV10_structure": {"cell_A": [[3.0972, -1.7882, 0.0], [3.0972, 1.7882, 0.0], [0.0, 0.0, 35.0]], "fractional_positions": {"S": "0.0000 0.0000 0.2121; 0.0000 0.0000 0.3433; 0.3333 0.3333 0.4342; 0.3333 0.3333 0.5653; 0.6667 0.6667 0.6570; 0.6667 0.6667 0.7881", "Ga": "0.3333 0.3333 0.2429; 0.3333 0.3333 0.3125; 0.6667 0.6667 0.4649; 0.6667 0.6667 0.5346; 0.3333 0.3333 0.6877; 0.3333 0.3333 0.7573"}}, "run_times": ["r²SCAN+rVV10 relaxation in VASP, 3 runs (4 atoms): 370 to 464 s each on 8 vCPUs (AMD EPYC).", "r²SCAN+rVV10 relaxation in VASP (12 atoms): 1,437 s on 16 vCPUs (AMD EPYC).", "r²SCAN+rVV10 single point and bands in VASP (12 atoms): 647 s on 32 vCPUs (AMD EPYC).", "rev-vdW-DF2 relaxation in VASP, 2 runs (4 atoms): 102 to 238 s each on 8 vCPUs (AMD EPYC, Intel Xeon).", "rev-vdW-DF2 relaxation in VASP (12 atoms): 689 s on 16 vCPUs (AMD EPYC).", "rev-vdW-DF2 single point and bands in VASP (12 atoms): 407 s on 16 vCPUs (Intel Xeon).", "rev-vdW-DF2 single point and bands with spin–orbit coupling in VASP (12 atoms): 1,445 s on 32 vCPUs (AMD EPYC).", "optB86b-vdW relaxation in VASP, 2 runs (4 atoms): 101 to 241 s each on 8 vCPUs (AMD EPYC).", "optB86b-vdW relaxation in VASP (12 atoms): 657 s on 16 vCPUs (AMD EPYC).", "optB86b-vdW single point and bands in VASP (12 atoms): 372 s on 16 vCPUs (AMD EPYC).", "LDA relaxation in VASP, 2 runs (4 atoms): 70 to 93 s each on 8 vCPUs (AMD EPYC, Intel Xeon).", "LDA relaxation in VASP (12 atoms): 613 s on 16 vCPUs (AMD EPYC).", "LDA single point and bands in VASP (12 atoms): 412 s on 16 vCPUs (AMD EPYC).", "r²SCAN+rVV10 single points with spin in VASP (12 atoms): 2,407 s on 16 vCPUs (AMD EPYC).", "r²SCAN+rVV10 single points of the layers, together and alone, in VASP (12 atoms): 716 s on 16 vCPUs (AMD EPYC).", "HSE06-D3(BJ) single point in VASP (12 atoms): 866 s on 32 vCPUs (Intel Xeon)."]}